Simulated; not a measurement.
{"material": "amorphous Sb₄₀Ge₁₄Se₄₆", "family": "selector and phase-change alloys", "design": {"base": "Se", "second": "Ge", "second_percent": 14, "third": "Sb", "third_percent": 40, "fourth": null, "fourth_percent": 0}, "nominal_atomic_percent": {"Ge": 14.0, "Sb": 40.0, "Se": 46.0}, "method": "One cell of this glass, which learned potentials quenched from the melt and DFT then relaxed. One cell's values scatter about the glass's. The melts were cooled under a load, which was chosen to bring six trial glasses near their measured densities. So fast a quench leaves more disorder than a real glass has, and the composition may really crystallise or unmix. VASP then calculated the cells in r²SCAN+rVV10 at one k-point, without spin. A cell counts as relaxed if no force is over 0.15 eV/Å. A learned potential proposes how the ions follow a strain or a field, and directions in which it slides are pinned. That can leave one cell's modulus a fifth too high. The moduli are Voigt's averages, an upper bound. Neighbours are counted within 0.4 Å of the sum of their covalent radii but not across four-membered rings, and their means are over the atoms. The mean bond length averages each kind of bond's median. The formation energy is from the elements' crystals and molecules, whose runs had their own cutoff and k-meshes, with no correction. The electrons' responses are plain r²SCAN's. The spectrum is of independent electrons on a finer mesh, with the empty bands raised by HSE06's shift. Tauc's line is fitted where α is 100,000 to 400,000 per cm. The index is at 1550 nm, from that spectrum alone. The index leaves out the defects' absorption, below the Tauc gap or under 0.25 eV in r²SCAN. A nearly gapless cell's index can be a fifth from the others'.", "check_against_measurements": {"summary": "Against measurements on chalcogenide films and glasses, this method's mean error, and its root-mean-square error in a change, were: density 3% low and 4% (32 cases, and 1 with no value); Young's modulus 14% low and 20% (32 cases); index 7% high and 11% (18 cases); dielectric constant κ 4% high and 24% (8 cases, and 2 with no value); Tauc gap 22% low and 29% (27 cases). Over amorphous materials of all sorts, they were 1% high and 2% for 50 bond lengths, and 1% high and 13% for 53 coordination numbers. Between like materials the Tauc gap did no better than predicting no change. There were too few cases to judge dielectric constant κ. No formation energy or thermal conductivity was compared.", "properties": {"density": {"bar": "met", "least_change_taken_as_resolved": "10%"}, "Young's modulus": {"bar": "missed, with an error in a change of 20%, against a bar of 13% and 44% for predicting no change", "least_change_taken_as_resolved": "22%"}, "refractive index": {"bar": "missed, with an error in a change of 11%, against a bar of 3.5% and 22% for predicting no change", "least_change_taken_as_resolved": "13%"}, "mean bond length": {"bar": "missed, with an error in a change of 2.7% among films, against a bar of 2% and 22% for predicting no change", "least_change_taken_as_resolved": "4%"}, "mean coordination number": {"bar": "missed, with an error in a change of 13% (15% among films), against a bar of 10% and 69% for predicting no change", "least_change_taken_as_resolved": "17%"}}, "failed": {"Tauc gap, between like materials": "an error in a change of 29%, against a bar of 9% and 24% for predicting no change"}}, "atoms_in_the_cell": {"Ge": 14, "Sb": 40, "Se": 46}, "density_g_per_cm3": 5.173, "youngs_modulus_gpa": 22.902, "mean_coordination": 2.74, "mean_bond_length_angstrom": 2.626, "formation_energy_ev_per_atom": -0.101, "static_dielectric_constant": 18.111, "refractive_index": 3.86, "tauc_gap_ev": 0.866, "bulk_modulus_gpa": 17.686, "shear_modulus_gpa": 8.917, "electronic_dielectric_constant": 12.385, "hse06_gap_between_levels_at_gamma_ev": 0.744, "failures": [], "structure_from_the_learned_potential": {"cubic_cell_side_angstrom": 14.366, "positions_angstrom": {"Ge": [[7.978, 3.949, 6.83], [8.266, 9.478, 7.042], [10.46, 0.209, 0.388], [11.169, 2.37, 7.745], [14.165, 6.937, 4.657], [12.678, 8.569, 8.206], [11.18, 5.454, 5.817], [0.165, 13.536, 9.687], [4.88, 1.114, 0.386], [1.99, 4.632, 10.34], [3.445, 8.873, 0.379], [10.724, 8.475, 3.942], [11.35, 4.53, 12.625], [1.652, 10.419, 7.51]], "Sb": [[9.114, 10.856, 13.679], [8.499, 3.896, 0.965], [0.346, 7.622, 1.668], [5.378, 11.244, 10.332], [6.347, 9.932, 14.005], [3.218, 5.819, 3.35], [13.428, 0.613, 4.062], [10.67, 2.152, 11.538], [3.778, 9.497, 3.824], [9.51, 9.949, 11.012], [2.696, 8.651, 10.644], [5.563, 1.404, 6.489], [0.581, 13.056, 13.404], [1.428, 3.088, 2.408], [8.536, 6.199, 5.585], [0.251, 2.671, 7.123], [8.216, 14.098, 13.404], [13.83, 5.612, 10.336], [7.107, 8.381, 10.937], [5.831, 11.595, 1.943], [5.192, 11.713, 6.682], [4.898, 3.261, 11.431], [4.725, 5.093, 13.626], [10.69, 13.95, 3.771], [6.681, 9.244, 4.998], [12.067, 13.092, 10.656], [8.062, 12.306, 10.185], [8.076, 5.699, 11.479], [8.484, 8.517, 2.499], [10.288, 8.348, 0.149], [12.303, 12.902, 6.723], [8.174, 11.224, 3.546], [2.617, 13.646, 3.047], [4.769, 12.145, 12.952], [4.237, 13.469, 8.91], [0.565, 14.156, 7.16], [4.043, 5.202, 7.156], [12.756, 9.668, 0.865], [2.772, 2.865, 8.471], [6.909, 14.267, 1.643]], "Se": [[8.37, 2.363, 12.779], [0.101, 8.163, 10.403], [11.499, 3.072, 5.49], [12.438, 10.027, 3.433], [1.494, 11.461, 9.63], [5.106, 3.368, 1.2], [10.426, 0.145, 7.66], [11.775, 11.336, 8.756], [5.157, 0.91, 12.395], [13.128, 11.457, 12.34], [12.201, 1.077, 13.367], [1.353, 0.24, 11.434], [7.412, 6.061, 14.017], [3.779, 6.264, 10.435], [10.605, 9.172, 6.308], [13.16, 6.191, 7.028], [2.568, 0.521, 0.683], [13.013, 2.572, 9.254], [14.046, 9.708, 6.463], [4.87, 4.429, 4.831], [5.772, 13.582, 4.994], [2.646, 11.576, 5.666], [2.452, 3.511, 12.435], [6.142, 4.149, 8.323], [10.554, 6.415, 11.386], [7.509, 7.692, 8.428], [8.076, 5.482, 3.156], [3.279, 8.814, 8.099], [0.863, 4.617, 4.566], [10.922, 4.772, 0.574], [10.093, 1.687, 2.247], [4.926, 7.655, 2.165], [11.812, 6.269, 3.6], [2.421, 1.549, 4.297], [6.446, 0.469, 8.741], [0.137, 12.929, 2.899], [8.121, 11.804, 7.61], [1.847, 7.125, 13.977], [1.727, 9.838, 2.102], [7.865, 2.015, 5.491], [13.685, 4.897, 12.822], [13.399, 2.261, 2.066], [2.365, 11.103, 13.085], [2.707, 7.568, 5.199], [11.208, 12.662, 1.555], [9.53, 3.781, 8.685]]}}, "structure_relaxed_by_dft": {"cubic_cell_side_angstrom": 14.511, "positions_angstrom": {"Ge": [[7.995, 3.965, 6.888], [8.312, 9.4, 6.919], [10.477, 0.227, 0.452], [11.219, 2.378, 7.798], [0.007, 7.085, 4.9], [13.08, 8.251, 8.269], [11.285, 5.566, 6.262], [0.15, 13.643, 9.748], [4.92, 1.115, 0.277], [1.883, 4.717, 10.517], [3.448, 9.09, 0.366], [11.018, 8.542, 4.031], [11.393, 4.748, 12.988], [1.615, 10.489, 7.572]], "Sb": [[9.302, 10.998, 13.617], [8.578, 4.155, 1.044], [0.323, 7.869, 1.543], [5.356, 11.317, 10.413], [6.521, 10.121, 14.136], [3.406, 5.896, 3.467], [13.647, 0.747, 4.104], [10.82, 2.368, 11.83], [4.022, 9.638, 3.871], [9.443, 9.869, 10.967], [2.556, 8.776, 10.797], [5.595, 1.305, 6.618], [0.604, 13.181, 13.486], [1.477, 3.21, 2.431], [8.616, 6.091, 5.462], [0.204, 2.711, 7.157], [8.274, 14.202, 13.547], [13.88, 5.697, 10.487], [7.047, 8.295, 10.791], [5.996, 11.711, 1.939], [5.045, 11.788, 6.787], [4.779, 3.386, 11.576], [4.814, 5.155, 13.868], [10.862, 14.301, 3.867], [6.906, 8.908, 4.763], [12.185, 13.229, 10.705], [8.102, 12.25, 10.103], [8.091, 5.68, 11.521], [8.911, 8.562, 2.373], [10.714, 8.652, 0.069], [12.306, 13.017, 6.824], [8.288, 11.144, 3.533], [2.648, 13.844, 2.933], [4.924, 12.329, 13.02], [4.232, 13.561, 9.017], [0.459, 14.273, 7.189], [4.062, 5.26, 7.321], [13.026, 10.073, 0.913], [2.679, 2.962, 8.633], [6.939, 14.418, 1.62]], "Se": [[8.429, 2.283, 12.808], [14.476, 8.299, 10.588], [11.571, 3.112, 5.592], [12.74, 10.128, 3.515], [1.53, 11.591, 9.695], [5.244, 3.334, 1.161], [10.525, 0.117, 7.909], [11.924, 11.425, 8.857], [5.16, 0.99, 12.407], [13.321, 11.578, 12.38], [12.237, 1.013, 13.548], [1.266, 0.269, 11.515], [7.411, 6.196, 14.047], [3.66, 6.366, 10.642], [10.712, 9.17, 6.361], [14.199, 6.223, 7.264], [2.596, 0.58, 0.581], [13.117, 2.677, 9.263], [14.127, 9.808, 6.58], [4.916, 4.433, 5.014], [5.74, 13.635, 5.117], [2.566, 11.66, 5.734], [2.358, 3.563, 12.602], [6.158, 4.137, 8.439], [10.528, 6.495, 11.573], [7.579, 7.571, 8.292], [7.625, 5.04, 3.264], [3.155, 8.822, 8.234], [1.096, 4.706, 4.607], [10.977, 5.164, 0.793], [10.134, 1.757, 2.274], [5.039, 7.856, 2.147], [12.051, 6.33, 3.989], [2.543, 1.585, 4.215], [6.493, 0.358, 8.857], [0.133, 13.191, 2.875], [8.147, 11.714, 7.526], [1.842, 7.407, 14.006], [1.828, 9.97, 2.157], [7.851, 1.975, 5.589], [13.735, 5.143, 13.049], [13.582, 2.386, 2.106], [2.5, 11.297, 13.194], [2.902, 7.704, 5.258], [11.208, 12.848, 1.691], [9.469, 3.588, 8.809]]}}, "run_times": ["melt and quench on a learned NEP in LAMMPS, and an anneal on PET-MAD-S 1.6, 6 runs (100 atoms): 788 to 822 s each on 4 vCPUs (Intel Xeon).", "r²SCAN+rVV10 relaxation in VASP, 6 runs (100 atoms): 768 to 3,646 s each on 16 vCPUs (AMD EPYC, Intel Xeon).", "r²SCAN response to a field in VASP, 2 runs (100 atoms): 4,082 to 4,621 s each on 16 vCPUs (AMD EPYC).", "r²SCAN+rVV10 force constants in VASP, 2 runs (100 atoms): 488 to 552 s each on 16 vCPUs (AMD EPYC, Intel Xeon).", "r²SCAN+rVV10 elastic constants in VASP, 6 runs (100 atoms): 1,013 to 1,482 s each on 16 vCPUs (AMD EPYC).", "HSE06 levels in VASP, 4 runs (100 atoms): 192 to 231 s each on 16 vCPUs (AMD EPYC).", "r²SCAN optical spectrum in VASP, 4 runs (100 atoms): 593 to 799 s each on 16 vCPUs (AMD EPYC).", "r²SCAN response to a field in VASP, with no result, 2 runs: 109 to 8,851 s each on 16 vCPUs (AMD EPYC)."]}